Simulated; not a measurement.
{"formula": "BaSr2Sb2", "space_group": "P-3m1", "property": "relaxed structure and formation energy", "method": {"name": "r²SCAN+rVV10", "program": "dft", "known_error": "On compounds with a large volume per atom in our tests, it missed measured formation enthalpies by 0.06 eV per atom and volumes by 1.7% on average."}, "notes": ["A learned potential took the relaxation's first steps, and DFT finished it. No distortion of lower symmetry was looked for, except any that an order of spins or orbitals brings, so the crystal may be unstable against one.", "The values with spin–orbit coupling rest on a further run, with no atom moved. All the others leave it out.", "The hull is built from a list of measured and predicted phases of these elements, in the same method. Most of those were relaxed by a learned potential and then loosely by DFT, which in a few left the potential's cell as it was.", "Our list of phases has no other structure of this formula, so none was compared.", "The gap in r²SCAN+rVV10 is typically 20 to 30% too narrow, by our tests."], "structure": {"cell": {"a": 5.442, "c": 8.195}, "sites": [["Ba", "1a", 0, 0, 0], ["Sr", "2d", "1/3", "2/3", 0.3485], ["Sb", "2d", "1/3", "2/3", 0.765]], "relaxed_in": "r²SCAN+rVV10", "before_relaxation": {"source": "a calculated one, made by putting other elements into a structure from the Materials Project or the Crystallography Open Database and relaxing it with the learned potential PET-OMat", "space_group": "P-3m1", "cell": {"a": 5.476, "c": 8.394}, "sites": [["Ba", "1a", 0, 0, 0], ["Sr", "2d", "1/3", "2/3", 0.3507], ["Sb", "2d", "1/3", "2/3", 0.7633]]}}, "values": {"formation_energy_eV_per_atom": -1.264, "energy_above_hull_meV_per_atom": 7, "cohesive_energy_eV_per_atom": 3.6, "band_gap_eV": 1.4, "gap_is_direct": false, "least_direct_gap_eV": 1.79, "density_g_per_cm3": 4.39, "volume_Å3_per_atom": 42.04, "magnetic_order": "none", "formation_energy_with_spin_orbit_eV_per_atom": -1.265, "band_gap_with_spin_orbit_eV": 1.34, "least_direct_gap_with_spin_orbit_eV": 1.75, "dimensions_of_bonding": 3, "is_polar": false, "nearest_neighbours_Å": {"Sr–Sb": 3.28, "Ba–Sb": 3.69}, "neighbours": {"Ba": "6 Sb at 3.69 Å and 6 Sr at 4.25 Å", "Sr": "4 Sb (3 at 3.28 and 1 at 3.41 Å), 3 Sr at 4.00 Å and 3 Ba at 4.25 Å", "Sb": "4 Sr (3 at 3.28 and 1 at 3.41 Å) and 3 Ba at 3.69 Å"}, "lowest_mixture_of_other_formulas": [{"formula": "Sr3Sb2", "space_group": "Pnma", "share_of_atoms": 0.667, "formation_energy_eV_per_atom": -1.257, "structure_is_by_analogy": true}, {"formula": "Ba3Sb2", "space_group": "Pnma", "share_of_atoms": 0.333, "formation_energy_eV_per_atom": -1.299, "structure_is_from": "our own calculations"}], "energy_above_that_mixture_meV_per_atom": 7}, "notes_on_the_results": {"notes": ["The formation energy is relative to bcc Ba, fcc Sr (ferromagnetic in r²SCAN+rVV10, unlike the real metal; the moments lower it by about 8 meV per atom) and rhombohedral Sb.", "The relaxed crystal is itself among the listed phases, one built by analogy with a form of BaMg₂Sb₂.", "No moments survive from a start with parallel spins.", "The band gap is indirect, from Γ to M. The least direct gap lies at M."]}, "run_times": {"relaxation_and_ground_state": ["The learned potential PET-MAD, first guess at the structure, which DFT may not use (5 atoms): 11 s on 4 vCPUs (AMD EPYC).", "r²SCAN+rVV10 single point, 2 runs (5 atoms): 10 s (36 k-points) and 14 s (75 k-points, spin-polarised) on 4 vCPUs.", "r²SCAN+rVV10 relaxation, 2 runs (5 atoms): 14 s (240 k-points, 2 steps) and 51 s (75 k-points, 8 steps) on 4 vCPUs (AMD EPYC).", "r²SCAN+rVV10 single point with band energies, 2 runs (5 atoms, 75 k-points): 6 s (bands at 9 k-points) and 8 s (bands at 38 k-points) on 4 vCPUs (Intel Xeon 6975P-C).", "r²SCAN+rVV10+SOC single point with band energies (5 atoms, 36 k-points, bands at 10 k-points): 43 s on 4 vCPUs (Intel Xeon).", "Together these used 10 vCPU-minutes."]}}